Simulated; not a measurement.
{"material": "LaPdSb2", "space_group": "P4/nmm (129)", "method": "Plane-wave PAW DFT in our DFT code, on a perfect, fully ordered crystal, which may really be disordered, or stable only at another pressure or temperature. The main method, r²SCAN, relaxed it at 0 K within its space group, and searched its primitive cell for a lower electronic or magnetic state. Its Fermi surface is in r²SCAN, PBEsol, LAK (the meta-GGA of Lebeda, Aschebrock and Kümmel), HSE06 and r²SCAN with spin–orbit coupling, all from that structure and any moments, with no further search. Spin–orbit coupling is left out unless it's named. The interpolated bands were cut into sheets at a row of energies, for a thermal mean at 295 K, and Chambers's formula was summed over the electrons' semiclassical orbits on them, without magnetic breakdown. Except in any section on phonons, the scattering isn't calculated. Every state is assumed to have either the same mean free path λ or the same relaxation time, whose size then cancels from the weak-field Hall coefficient. In r²SCAN, PBEsol, LAK, HSE06 and r²SCAN with spin–orbit coupling the sheets are the program's coarser ones, since the run with the usual ones failed. The Hall tensors for assumed scattering in r²SCAN, PBEsol, LAK, HSE06 and r²SCAN with spin–orbit coupling, at 295 K, and any bands' parts of them, come instead from further runs, in which our own code summed the weak-field limit of Chambers's formula over the sheets' triangles, with no orbits. Those sheets were cut at the usual accuracy.", "definitions": "The Hall tensor R is that of E = (R B) × J, and is negative for electrons. Its mean is a third of its trace. The Hall density is 1/|eR|, from that mean, and counts the carriers only for a single round pocket. ρλ is the resistivity times an equal path, and its mean is that of the mean conductivity. The Hall mobility is the size of the mean R over the mean resistivity, so in an anisotropic metal it mixes directions. It's left out where the anisotropy is extreme, or puts it above the mobility for every choice of axes. The ballistic conductance is per area of the named plane. x lies along a, y in the plane of a and b, and z at right angles to both.", "tests": "Our tests, as shares of a Hall tensor's largest component (or of 0.5e-10 m³/C, if that is more), for assumed scattering: in the main method, finer meshes and sheets moved about 4,000 metals' tensors at 0 K by a median 0.3%, about one in 100 by over 10%, and the worst by 56%. Our own sum over the triangles stands in for the orbits where the usual sheets failed, where ρλ differs over tenfold between directions, or where the tensors at 0 and 295 K lie very far apart. In PBEsol, VASP with BoltzTraP2 repeated 131 cells of up to 8 atoms within a median 2.5% for equal paths and 5% for equal times, though a tenth were over about 20% off, and the worst 73%. The finer settings moved the mean transverse magnetoresistance at 100 T nm by a median 0.3% of itself and up to 20%, where it's over 0.001%. HSE06's k-mesh is twice as coarse as the others', and neither it nor the phonons' meshes were tested.", "lab_check": "Our Hall coefficients missed their lab check, which was fixed beforehand for equal paths. In 15 nonmagnetic compounds at room temperature, two of them silicides and none an aluminide, the main method's differed from the measured ones by a median 59%, with one sign wrong, and 5 of 14 elements' signs were wrong too. For equal times the compounds' differed by 57%, with no sign wrong. With the phonons' own scattering they differed by 39%, with no sign wrong, in the 14 that gave a value. Most of the measurements are of films or were read off figures, and three doubtful ones were left out. Other studies of three of our worst misses, which we looked for only afterwards, differ from those used by up to tenfold and lie nearer to ours, so these figures may overstate our errors up to twofold.", "series": ["Crystals in P4/nmm with 2 La, 2+2 Sb and 2 X in the primitive cell: Hall coefficients"], "doubts": ["Dispersion may matter to its structure, and was left out, so any weakly bound layers or chains may lie too far apart.", "Some of these results are doubtful; see the notes after them."], "with_the_phonons'_scattering": "Its phonons weren't calculated, so its stability is unchecked too.", "Hall_coefficient_at_295_K_for_assumed_scattering_1e-10_m3_C": {"r²SCAN": {"equal_mean_free_paths": {"field along a": 4.8, "field along c": 1.97, "mean": 3.86}, "equal_relaxation_times": {"field along a": -2.35, "field along c": -0.509, "mean": -1.74}}, "PBEsol": {"equal_mean_free_paths": {"field along a": 4.2, "field along c": 0.696, "mean": 3.03}, "equal_relaxation_times": {"field along a": -3.5, "field along c": -1.52, "mean": -2.84}}, "LAK": {"equal_mean_free_paths": {"field along a": 5.6, "field along c": 2.77, "mean": 4.66}, "equal_relaxation_times": {"field along a": -0.199, "field along c": 0.265, "mean": -0.044}}, "HSE06": {"equal_mean_free_paths": {"field along a": 4.23, "field along c": 3.92, "mean": 4.13}, "equal_relaxation_times": {"field along a": -0.484, "field along c": 0.322, "mean": -0.215}}, "r²SCAN with spin–orbit coupling": {"equal_mean_free_paths": {"field along a": 2.09, "field along c": 1.88, "mean": 2.02}, "equal_relaxation_times": {"field along a": -4.49, "field along c": -0.896, "mean": -3.29}}}, "its_mean_for_equal_paths": {"sign": "All 5 methods with a value have it positive, though they share that assumption.", "range_across_methods_1e-10_m3_C": 2.64, "as_percent_of_their_mean_size": 75.0, "equal_times_give_the_opposite_sign_in": ["r²SCAN", "PBEsol", "HSE06", "r²SCAN with spin–orbit coupling"]}, "from_that_mean": {"LAK": {"sign": "as of holes", "Hall_density_1e22_per_cm3": 1.34, "Hall_density_per_atom": 0.349, "Hall_mobility_for_each_nm_of_path_cm2_V_s": 2.51}}, "by_band_in_r²SCAN_for_equal_paths": {"about": "The bands near the Fermi level, upwards in energy, but for those with next to no part. Two that a screw axis sticks together on a face of the zone count as one.", "bands": [{"percent_of_the_conductivity": 16.3, "part_of_the_mean_Hall_coefficient_1e-10_m3_C": 2.73}, {"percent_of_the_conductivity": 77.1, "part_of_the_mean_Hall_coefficient_1e-10_m3_C": 3.78}, {"percent_of_the_conductivity": 6.6, "part_of_the_mean_Hall_coefficient_1e-10_m3_C": -2.66}]}, "magnetoresistance": {"about": "The rise of the resistivity in a field, in % and to no finer than 0.001, for equal paths. It depends only on the field times the path. A mean is over fields and currents along x, y and z. These values have no lab check.", "transverse_mean": {"r²SCAN": {"100 T nm": 3.5, "1000 T nm": 81.0}, "PBEsol": {"100 T nm": 3.5, "1000 T nm": 77.0}, "LAK": {"100 T nm": 3.3, "1000 T nm": 81.0}, "HSE06": {"100 T nm": 3.4, "1000 T nm": 76.0}, "r²SCAN with spin–orbit coupling": {"100 T nm": 3.1, "1000 T nm": 73.0}}, "longitudinal_mean": {"r²SCAN": {"100 T nm": 1.6, "1000 T nm": 22.0}, "PBEsol": {"100 T nm": 1.5, "1000 T nm": 21.0}, "LAK": {"100 T nm": 1.5, "1000 T nm": 21.0}, "HSE06": {"100 T nm": 1.7, "1000 T nm": 22.0}, "r²SCAN with spin–orbit coupling": {"100 T nm": 1.2, "1000 T nm": 17.0}}, "in_r²SCAN_at_100_T_nm": {"field along x": {"current along x": 1.1, "current along y": 2.2, "current along z": 5.2}, "field along y": {"current along x": 2.2, "current along y": 1.1, "current along z": 5.2}, "field along z": {"current along x": 3.1, "current along y": 3.1, "current along z": 2.6}}}, "Fermi_surface": {"r²SCAN": {"rho_lambda_1e-16_ohm_m2": {"along a": 13.3, "along c": 62.1, "mean": 18.1}, "mean_speed_1e5_m_s": 5.19, "ballistic_conductance_1e15_S_m2": {"(001)": 0.202, "(100)": 0.508, "(110)": 0.491, "(101)": 0.472, "(111)": 0.471}}, "PBEsol": {"rho_lambda_1e-16_ohm_m2": {"along a": 13.2, "along c": 49.6, "mean": 17.5}, "mean_speed_1e5_m_s": 4.91, "ballistic_conductance_1e15_S_m2": {"(001)": 0.234, "(100)": 0.517, "(110)": 0.503, "(101)": 0.484, "(111)": 0.484}}, "LAK": {"rho_lambda_1e-16_ohm_m2": {"along a": 13.7, "along c": 63.4, "mean": 18.6}, "mean_speed_1e5_m_s": 5.23, "ballistic_conductance_1e15_S_m2": {"(001)": 0.197, "(100)": 0.494, "(110)": 0.477, "(101)": 0.459, "(111)": 0.458}}, "HSE06": {"rho_lambda_1e-16_ohm_m2": {"along a": 14.0, "along c": 61.4, "mean": 18.8}, "mean_speed_1e5_m_s": 6.42, "ballistic_conductance_1e15_S_m2": {"(001)": 0.198, "(100)": 0.485, "(110)": 0.468, "(101)": 0.452, "(111)": 0.45}}, "r²SCAN with spin–orbit coupling": {"rho_lambda_1e-16_ohm_m2": {"along a": 14.6, "along c": 69.3, "mean": 19.8}, "mean_speed_1e5_m_s": 4.82, "ballistic_conductance_1e15_S_m2": {"(001)": 0.182, "(100)": 0.464, "(110)": 0.447, "(101)": 0.431, "(111)": 0.43}}}, "at_0_K": {"Hall_coefficient_1e-10_m3_C": {"r²SCAN": {"equal_mean_free_paths": {"field along a": 4.96, "field along c": 3.65, "mean": 4.53}, "equal_relaxation_times": {"field along a": -2.89, "field along c": 0.063, "mean": -1.9}}}, "largest_change_of_a_component_with_finer_meshes_and_sheets_in_r²SCAN": {"equal_mean_free_paths": {"1e-10_m3_C": 0.039, "percent_of_the_largest_component": 0.8}, "equal_relaxation_times": {"1e-10_m3_C": 0.01, "percent_of_the_largest_component": 0.4}}}, "copper_calculated_likewise": {"Hall_coefficient_at_295_K_1e-10_m3_C": {"with_the_phonons'_scattering": {"r²SCAN": -0.399, "PBEsol": -0.389, "RPBE": -0.477}, "equal_mean_free_paths": {"r²SCAN": -0.357, "PBEsol": -0.358, "LAK": -0.35, "HSE06": -0.375}, "equal_relaxation_times": {"r²SCAN": -0.452, "PBEsol": -0.453, "LAK": -0.444, "HSE06": -0.472}}, "transverse_magnetoresistance_at_100_T_nm_percent": {"r²SCAN": 0.027, "PBEsol": 0.027, "LAK": 0.027, "HSE06": 0.028}}, "structure_in_r²SCAN": {"conventional_cell": {"lengths_A": [4.5212, 4.5212, 10.192], "angles_deg": [90.0, 90.0, 90.0]}, "primitive_vectors_A": [[4.5212, 0.0, 0.0], [0.0, 4.5212, 0.0], [0.0, 0.0, 10.192]], "fractional_sites": [["La", 0.5, 0.0, 0.2492], ["La", 0.0, 0.5, 0.7508], ["Pd", 0.0, 0.0, 0.0], ["Pd", 0.5, 0.5, 0.0], ["Sb", 0.0, 0.0, 0.5], ["Sb", 0.5, 0.5, 0.5], ["Sb", 0.5, 0.0, 0.8575], ["Sb", 0.0, 0.5, 0.1425]]}, "notes_on_the_results": {"doubts": ["In HSE06 the program warned of a possible lower state, with a gap or unpaired spins, though true metals can get that warning too. None was searched for.", "The mean Hall coefficient's sign depends on the scattering: r²SCAN's for equal paths is the opposite of that for equal times, and so may be wrong.", "In r²SCAN its ρλ differs 4.7-fold between directions, so a polycrystal's Hall coefficient can lie far from this mean.", "In LAK and r²SCAN with spin–orbit coupling the Hall tensor's terms change sharply with energy, which our row of energies may not resolve, so at 295 K it may be 10% off or more."]}, "run_times": ["r²SCAN relaxation of the crystal, with a search for lower electronic states, in our DFT code (8 atoms): 185 s on 32 vCPUs (Intel Xeon).", "r²SCAN Fermi sheets at 295 K, with their orbits in a magnetic field, in our DFT code, in which at least one calculation stopped for want of memory: 59 s on 16 vCPUs (Intel Xeon).", "r²SCAN Fermi sheets at 295 K, with their orbits in a magnetic field, in our DFT code (8 atoms): 76 s on 16 vCPUs (Intel Xeon).", "r²SCAN Fermi sheets at 0 K, with their orbits in a magnetic field, in our DFT code, 2 runs (8 atoms): 26 to 73 s each on 16 vCPUs (AMD EPYC, Intel Xeon).", "PBEsol Fermi sheets at 295 K, with their orbits in a magnetic field, in our DFT code, in which at least one calculation stopped for want of memory: 206 s on 16 vCPUs (Intel Xeon).", "PBEsol Fermi sheets at 295 K, with their orbits in a magnetic field, in our DFT code (8 atoms): 79 s on 16 vCPUs (Intel Xeon).", "LAK Fermi sheets at 295 K, with their orbits in a magnetic field, in our DFT code, in which at least one calculation stopped for want of memory: 124 s on 16 vCPUs (Intel Xeon).", "LAK Fermi sheets at 295 K, with their orbits in a magnetic field, in our DFT code (8 atoms): 49 s on 16 vCPUs (AMD EPYC).", "HSE06 Fermi sheets at 295 K, with their orbits in a magnetic field, in our DFT code, in which at least one calculation stopped for want of memory: 118 s on 16 vCPUs (AMD EPYC).", "HSE06 Fermi sheets at 295 K, with their orbits in a magnetic field, in our DFT code (8 atoms): 124 s on 16 vCPUs (Intel Xeon).", "r²SCAN with spin–orbit coupling Fermi sheets at 295 K, with their orbits in a magnetic field, in our DFT code, in which at least one calculation stopped for want of memory: 132 s on 16 vCPUs (AMD EPYC).", "r²SCAN with spin–orbit coupling Fermi sheets at 295 K, with their orbits in a magnetic field, in our DFT code (8 atoms): 121 s on 16 vCPUs (Intel Xeon).", "r²SCAN Fermi sheets at 295 K, for the sum over their triangles, in our DFT code (8 atoms): 432 s on 16 vCPUs (Intel Xeon).", "PBEsol Fermi sheets at 295 K, for the sum over their triangles, in our DFT code (8 atoms): 398 s on 16 vCPUs (Intel Xeon).", "LAK Fermi sheets at 295 K, for the sum over their triangles, in our DFT code (8 atoms): 391 s on 16 vCPUs (Intel Xeon).", "HSE06 Fermi sheets at 295 K, for the sum over their triangles, in our DFT code (8 atoms): 622 s on 16 vCPUs (AMD EPYC).", "r²SCAN with spin–orbit coupling Fermi sheets at 295 K, for the sum over their triangles, in our DFT code (8 atoms): 1,311 s on 16 vCPUs (Intel Xeon)."]}